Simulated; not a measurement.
{"film": "amorphous In–Ga–Zn oxide (In:Ga:Zn = 1:1:2)", "defect": "one added O", "series": "Added O atoms in amorphous In–Ga–Zn oxide (In:Ga:Zn = 1:1:2), from site to site", "method": "Plane-wave PAW DFT in our DFT code, at the one k-point (¼, ¼, ¼) and at the film's own fixed lattice. r²SCAN found the structures, with the middle of a smooth cutoff at 330 eV in the searches and then at 540 eV. HSE06, DD-PBE0 and HISS are single points at those structures, at 510 eV. DD-PBE0 has 1/ε∞ = 0.28 of exact exchange, by the film's calculated ε∞, and HISS is a double range-separated hybrid. An even number of electrons was relaxed without spin, and then tested for a lower magnetic state in r²SCAN, but in the hybrids only at a peroxide's saddles with a narrow gap. \"HSE06, relaxed\" is no single point, but has each structure converged again in HSE06. At each charge DFT relaxed starting structures about the site. Where a first round of those gave a form of the wanted sort, with an even number of electrons, a learned potential proposed more. The lowest form of that sort was taken, which needn't be the lowest in the cell. Where hops were searched, it then settled, step by step, into any lower minimum that it reaches with its charge kept, either over less than 0.2 eV or, if that minimum is no hop away, by a way no higher than its lowest hop. The film wasn't annealed about it. At −2 the added O is an oxide ion like the rest, and is taken to be the one that is left over when all O are matched to the perfect film's sites by the least movement. At 0 two O are bonded, as a peroxide. The first starts lay within about 3.5 Å of the chosen O, and were followed wherever they relaxed to. The charge −1, which has one hole within 4.2 Å of the added O, was searched from their forms. A single hole counts as trapped if two atoms have at least 0.45 of its spin in r²SCAN, by Hirshfeld's moments. r²SCAN tends to spread a hole, and to distort the film too little about it. It may find none where a hybrid would, and the hybrids' single points may bind one too weakly. That, or a missed form, would make the correlation energy U too low. So a hole was also relaxed in HSE06 directly, with the metals pushed back from one O near the defect, and the spin set there. It began from r²SCAN's lowest minimum, or from the form with no hole, and r²SCAN's starts may include its result. In \"HSE06, relaxed\", levels and comparisons between sites take the lower of the two forms, unless that hole went over 4.2 Å away. Where it's over 0.1 eV the lower, those comparisons leave out the other methods' values that involve this charge, as a film's means always do. They leave out those values in every method where HSE06's hole didn't stay at the defect, and r²SCAN's lies over 0.2 eV above one that spread or went elsewhere. A formation energy has the Fermi level at the same method's conduction edge, counts O from ½O₂ at rest, and has Kumagai and Oba's correction for a charge's images. A level (q/q′) is the Fermi level at which those charges' lowest forms tie. Unless they say otherwise, levels are counted from the same method's conduction edge in the perfect cell, with its atoms at rest, so a positive one is in the band. The valence edge is that cell's highest filled level, and a level under it means that the holes would rather be in the band. Two charges' forms may lie at different places, and what is calculated from both then includes the energy of that move. The edges are from a 2×2×2 mesh through Γ. Electrons that spread over more than a quarter of the atoms are the band's, and give no value. Atoms' charges and spins, lengths and harmonic wavenumbers are r²SCAN's, the last with all but the defect's own atoms held. A free energy adds the ideal gases, those atoms' modes and an O₂'s spin states, less the chosen O's three modes for each O of the film that those atoms include or replace, and no other change in the film's vibrations or edges. To see whether the glass itself had relaxed, each of r²SCAN's forms was undone and relaxed, which can miss a gain. A form one hop away wasn't, and may include one. It's the end of a hop that was recorded, and others may end lower. In, Ga and Zn count as bonded to O, F or N within 2.65, 2.35 and 2.5 Å, and to Cl within 0.35 more. Two anions are bonded within 2.1 Å, or 2.3 with Cl. A metal's count of O leaves out an added O₂. Its bond to O is broken or made if it passes that length by 0.15 Å on both sides. Coordinates are in Å from the middle of the defect's anions, or from the O that has most of a lone hole, as are a form's distances to the chosen site and to other forms. The film's change leaves out any atom that is added or taken out, with its bonds.", "film's_making": "The film is modelled by 8 cubic, periodic and stoichiometric cells of 162 atoms, with no surface and no hydrogen of their own. A learned potential cooled each from a melt, at 30 K/ps from 1,900 to 700 K, at no pressure. Most compositions were cooled more slowly, but those like this one then tend to crystallise. r²SCAN relaxed the cells to zero pressure, though a cube keeps a shear stress of about 1 GPa, and aged them: it put a vacancy (neutral, and +2) or a proton at each O, or a hydride beside each metal atom, relaxed, undid that and relaxed again, and kept any form that was over 0.04 eV lower with no O–O or metal–metal bond. A wider search can still find lower ones. A sputtered or ALD film isn't made so, and its structure may differ.", "known_errors": "At 30 sites of ten such defects in three compositions, r²SCAN's search was repeated with up to twice the starts and other random shakes. Of their 55 forms, 51 kept their energy within 0.05 eV. The other four differed by 0.3 to 0.5 eV (20 to 35% of r²SCAN's mean gap), two each way, so a search can miss a lower form. In cells four times as large, relaxed again in r²SCAN at the lower cutoff and with no new search, 55 formation energies moved by 0.13 eV, and 39 levels by 0.12 (root mean squares; both about 9% of that gap). Those of charged added O, of two holes and of two trapped electrons moved by up to 0.5. At the same structures, 16 r²SCAN levels differed in VASP by 0.04 eV, and 47 formation energies by 0.08 (root mean squares; 3 and 6% of that gap). From each method's conduction edge, 27 two-electron levels of added O, and of N, F or Cl in an O's place, lay on average 0.60 eV higher in r²SCAN than in the RPA with G₀W₀'s edge, and 0.42 higher in HSE06 (20 and 14% of G₀W₀'s gap). DD-PBE0's and HISS's differed from the RPA's by 2 and 4% of it (root mean squares).", "lab_check": "No energy or level of this defect in an amorphous film was compared with a measurement, so those and their trends with composition are unchecked. We found no sound measured energy of a peroxide of In, Ga or Zn. In crystals, the enthalpies of making Li₂O₂, SrO₂ and BaO₂ from their metals' oxides and O₂ were compared with measured ones, at 298 K and with r²SCAN's harmonic modes. HSE06's were too high by 0.29 eV for each added O (a root mean square; 49% of their size), which misses our bar of 0.2 eV, DD-PBE0's by 49%, HISS's by 41% and r²SCAN's by 27%. HSE06's changes between metals were off by 17% of the measured changes, within our bar of 50%. HSE06's gap of amorphous InGaZnO₄ is 21% under measured ones, and DD-PBE0's and HISS's are 8 to 9% over.", "cell": {"atoms": "In18 Ga18 Zn36 O90", "side_Å": 12.79, "film's_density_g/cm³": 5.67}, "site": "cell 2, site 126, an O that was chosen at random, apart from its cell's others", "cell's_gap_eV": {"r²SCAN": 1.35, "HSE06": 2.46, "DD-PBE0": 3.45, "HISS": 3.37, "HSE06, relaxed": 2.51}, "calculated_static_permittivity_in_the_correction": 11.5, "charges": [{"charge": "0", "starting_structures": "45", "it_is": "a peroxide ion", "bonds": ["O–O at 1.487 Å"], "its_anions": [{"atom": "O", "its_metals_(and_how_many_O_each_has)": "In at 2.17 Å (6 O), Zn at 2.25 Å (5 O), In at 2.31 Å (6 O)", "Bader_charge_e": -0.73}, {"atom": "O", "its_metals_(and_how_many_O_each_has)": "Zn at 1.95 Å (5 O), In at 2.12 Å (5 O)", "Bader_charge_e": -0.7}], "from_the_chosen_site_Å": 2.62, "film's_change": {"furthest_move": "O by 0.73 Å", "move_over_0.5_Å": "1 O", "bonds_broken": "1 In–O"}, "atoms_within_3.5_Å_xyz": "O -0.65 -0.35 0.12; O 0.65 0.35 -0.12; Zn 0.78 -1.07 -1.46; In 1.69 0.95 1.62; In -1.95 0.86 1.37; O -0.67 -0.39 -2.62; In -0.80 -2.50 0.92; O -0.29 0.90 2.64; O 0.70 -2.92 -0.66; O -1.24 2.86 0.44; O 0.84 -2.18 2.23; O -2.18 -1.27 2.03; In -2.65 -0.78 -1.76; O 2.52 -0.64 -2.09; O -3.43 0.18 0.00", "its_own_atoms'_wavenumbers_cm⁻¹": [882, 535, 427, 307, 250, 198], "formation_energy_eV": {"r²SCAN": 0.89, "HSE06": 1.06, "DD-PBE0": 1.04, "HISS": 0.94, "HSE06, relaxed": 1.05}, "to_add_for_a_free_energy_eV": {"against": "0.2 bar of O₂"}}, {"charge": "−1", "starting_structures": "9, of which 2 spread the hole over many atoms and 6 trapped their charge on other atoms", "its_anions": [{"atom": "O", "its_metals_(and_how_many_O_each_has)": "Zn at 1.96 Å (5 O), Zn at 1.97 Å (4 O), Zn at 2.09 Å (4 O), Zn at 2.43 Å (4 O)", "Bader_charge_e": -1.15, "spin": 0.28}], "atoms_with_at_least_0.1_of_the_hole's_spin": [{"atom": "O", "its_metals_(and_how_many_O_each_has)": "Ga at 1.85 Å (4 O), Zn at 1.91 Å (5 O), Zn at 1.96 Å (4 O)", "Bader_charge_e": -1.12, "spin": 0.3, "is_the_defect's_own_atom": false}, {"atom": "O", "its_metals_(and_how_many_O_each_has)": "Zn at 1.96 Å (5 O), Zn at 1.97 Å (4 O), Zn at 2.09 Å (4 O), Zn at 2.43 Å (4 O)", "Bader_charge_e": -1.15, "spin": 0.28, "from_the_first_Å": 2.57, "is_the_defect's_own_atom": true}], "from_the_chosen_site_Å": 4.64, "film's_change": {"furthest_move": "O by 1.14 Å", "move_over_0.5_Å": "1 O and 2 Zn", "bonds_broken": "3 Zn–O", "bonds_made": "1 Zn–O"}, "atoms_within_3.5_Å_xyz": "O 0.00 0.00 0.00; Zn -0.34 1.24 -1.48; Zn 1.52 -1.15 -0.50; Zn 0.37 1.64 1.24; Zn -2.02 -0.25 1.33; O -1.31 -0.24 -2.19; O 0.28 2.76 -0.33; O -1.27 1.33 2.18; Ga -1.12 -2.03 -1.73; O 0.70 -2.35 -1.79; O 1.68 -2.30 1.11; O -0.17 -1.21 2.80; O 2.02 1.14 2.12; O -1.69 -2.66 -0.07; In -0.35 -2.91 1.51; O 3.34 -0.54 -0.56", "formation_energy_eV": {"r²SCAN": -0.27, "HSE06": 0.15, "DD-PBE0": -0.24, "HISS": -0.17, "HSE06, relaxed": -0.02}, "of_which_the_images'_correction_in_r²SCAN_eV": 0.1, "the_hole_as_it_relaxed_in_HSE06_directly,_with_that_method's_lengths_and_spins": {"its_anions": [{"atom": "O", "its_metals_(and_how_many_O_each_has)": "Zn at 1.97 Å (4 O), Zn at 2.12 Å (5 O), Zn at 2.13 Å (4 O)", "spin": 0.54}], "atoms_with_at_least_0.1_of_the_hole's_spin": [{"atom": "O", "its_metals_(and_how_many_O_each_has)": "Zn at 1.97 Å (4 O), Zn at 2.12 Å (5 O), Zn at 2.13 Å (4 O)", "spin": 0.54, "is_the_defect's_own_atom": true}, {"atom": "O", "its_metals_(and_how_many_O_each_has)": "Ga at 1.84 Å (4 O), Zn at 1.91 Å (5 O), Zn at 1.96 Å (4 O)", "spin": 0.38, "from_the_first_Å": 2.28, "is_the_defect's_own_atom": false}], "from_the_chosen_site_Å": 4.63, "from_the_other_charges'_forms_Å": {"0": 6.7, "−2": 1.3}, "film's_change": {"furthest_move": "O by 0.85 Å", "move_over_0.5_Å": "1 O and 2 Zn", "bonds_broken": "2 Zn–O"}, "formation_energy_eV": {"HSE06, relaxed": 0.0}}}, {"charge": "−2", "starting_structures": "39", "it_is": "an oxide ion", "its_anions": [{"atom": "O", "its_metals_(and_how_many_O_each_has)": "Zn at 1.90 Å (4 O), Zn at 1.95 Å (4 O), Zn at 2.00 Å (4 O), In at 2.27 Å (6 O)", "Bader_charge_e": -1.31}], "from_the_chosen_site_Å": 3.8, "film's_change": {"furthest_move": "Zn by 0.72 Å", "move_over_0.5_Å": "2 Zn and 1 O", "bonds_broken": "3 Zn–O"}, "atoms_within_3.5_Å_xyz": "O 0.00 0.00 0.00; Zn 0.58 -1.74 -0.51; Zn -1.19 0.72 -1.36; Zn -0.82 1.22 1.36; In 2.06 0.57 0.78; O -0.99 2.42 -0.15; O 0.80 0.75 2.44; O 2.40 -1.08 -0.50; O -2.48 -0.64 -1.42; O 2.24 1.65 -1.09; O 0.45 -2.72 1.26; Zn 0.61 2.65 -1.54; O -0.54 -2.83 -1.60; O -0.66 1.86 -2.85; O -2.47 0.94 2.29", "its_own_atoms'_wavenumbers_cm⁻¹": [614, 472, 287], "formation_energy_eV": {"r²SCAN": -1.1, "HSE06": -1.33, "DD-PBE0": -2.21, "HISS": -2.38, "HSE06, relaxed": -1.39}, "of_which_the_images'_correction_in_r²SCAN_eV": 0.53, "to_add_for_a_free_energy_eV": {"against": "0.2 bar of O₂", "100 °C": 0.39}}], "between_the_charges'_forms_in_r²SCAN_Å": {"0 and −1": 6.7, "0 and −2": 6.0, "−1 and −2": 1.3}, "levels_from_the_conduction_edge_eV": {"(0/−2)": {"r²SCAN": -1.0, "HSE06": -1.2, "DD-PBE0": -1.63, "HISS": -1.66, "HSE06, relaxed": -1.22}, "(0/−1)": {"r²SCAN": -1.16, "HSE06": -0.91, "DD-PBE0": -1.27, "HISS": -1.11, "HSE06, relaxed": -1.08}, "(−1/−2)": {"r²SCAN": -0.84, "HSE06": -1.48, "DD-PBE0": -1.98, "HISS": -2.21, "HSE06, relaxed": -1.37}}, "those_levels_over_the_valence_edge_eV": {"(0/−2)": {"r²SCAN": 0.36, "HSE06": 1.27, "DD-PBE0": 1.83, "HISS": 1.71, "HSE06, relaxed": 1.28}, "(0/−1)": {"r²SCAN": 0.19, "HSE06": 1.56, "DD-PBE0": 2.18, "HISS": 2.26, "HSE06, relaxed": 1.43}, "(−1/−2)": {"r²SCAN": 0.52, "HSE06": 0.98, "DD-PBE0": 1.47, "HISS": 1.16, "HSE06, relaxed": 1.13}}, "correlation_energy_U,_the_second_electron's_level_less_the_first's_eV": {"r²SCAN": 0.33, "HSE06": -0.57, "DD-PBE0": -0.7, "HISS": -1.1, "HSE06, relaxed": -0.3}, "stablest_of_these_charges_at_the_conduction_edge,_before_any_hop": {"r²SCAN": "−2", "HSE06": "−2", "DD-PBE0": "−2", "HISS": "−2", "HSE06, relaxed": "−2"}, "those_methods_agree_on_it": true, "note_on_the_runs": "A run of rough relaxations has up to four, with the time of all and the steps of the longest.", "run_times": ["rough r²SCAN relaxations of a search, in our DFT code, 35 runs (162 to 163 atoms): 110 to 2,304 s each on 4 vCPUs (AMD EPYC, AMD EPYC 9755, Intel Xeon).", "relaxations with a learned potential, and not DFT, 2 runs (163 atoms): 5 to 7 s each on one shared H100.", "r²SCAN relaxation and single point, in our DFT code, 4 runs (162 to 163 atoms): 142 to 645 s each on 8 vCPUs (AMD EPYC, Intel Xeon).", "single points in HSE06, DD-PBE0, HISS, with the search for lower states, in our DFT code, 3 runs (163 atoms): 37 to 121 s each on one H100.", "HSE06 relaxation and single point, in our DFT code, 4 runs (163 atoms): 24 to 72 s each on one H100.", "r²SCAN force constants by finite differences, in our DFT code, 3 runs (162 to 163 atoms): 193 to 506 s each on 8 vCPUs (AMD EPYC, Intel Xeon).", "the molecule O₂ in each method, in our DFT code (2 atoms): 54 s on one H200.", "rough r²SCAN relaxations of a search, in our DFT code (162 atoms): 45 s on 8 vCPUs (AMD EPYC).", "single points in HSE06, DD-PBE0, HISS, with the search for lower states, in our DFT code (162 atoms): 46 s on one H200.", "HSE06 relaxation and single point, in our DFT code (162 atoms): 19 s on one H200.", "single points in r²SCAN, HSE06, DD-PBE0, HISS, with the search for lower states, in our DFT code (162 atoms): 120 s on one H200.", "single points in HSE06, with the search for lower states, in our DFT code (162 atoms): 39 s on one H200."]}